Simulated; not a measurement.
{"series": "Loss of NH3 from MCl5(NH3) as a neutral molecule, in the gas", "what_changes": "the central atom, M", "about": "These values are gathered from the members' own records, and the series may have further members that aren't given here. A pair of members is compared in the methods that have both. The methods disagree on it if two put it in opposite orders, each by more than any stated margin, and it's otherwise too close to tell if one is within that margin. Signs are counted likewise. A percentage is null where the mean size is within the margin. Agreement between methods doesn't show that they're right.", "quantities": [{"quantity": "the reaction's enthalpy at 298 K, in kJ/mol", "methods_and_checks": ["Single points, in Gaussian bases, on PBE0-D3(BJ) structures, with shared vibrational and spin–orbit terms. CCSD(T) is in a triple-zeta basis, with MP2's correction to quadruple zeta. A member may never have been made. The check that follows covers only the members that are marked as within it. On 25 measured binding enthalpies of neutral ligands (mostly CO on transition metals, and amines and ethers on group 13), ωB97M-V is off by a mean of 13 kJ/mol (12%), and misses the marks that were set beforehand."], "members": [{"member": "NbCl5(NH3)", "ωB97M-V": 107.3, "PBE0-D3(BJ)": 104.7, "r²SCAN-D4": 102.9, "ωB97M(2)": 108.9, "CCSD(T)": 107.2}, {"member": "TaCl5(NH3)", "ωB97M-V": 117.2, "PBE0-D3(BJ)": 114.1, "r²SCAN-D4": 111.7, "ωB97M(2)": 118.8, "CCSD(T)": 116.4}, {"member": "MoCl5(NH3)", "note": "It's within the check.", "ωB97M-V": 103.8, "PBE0-D3(BJ)": 102.5, "r²SCAN-D4": 100.5, "ωB97M(2)": 107.2, "CCSD(T)": 105.5}, {"member": "WCl5(NH3)", "note": "It's within the check. WCl5 has a degenerate ground state, whose spin–orbit lowering (about 13 kJ/mol to first order) is treated only roughly, and may be missed in part or wholly. Every method shares that error.", "ωB97M-V": 115.1, "PBE0-D3(BJ)": 114.2, "r²SCAN-D4": 112.1, "ωB97M(2)": 117.0, "CCSD(T)": 113.4}], "agreement": {"margin": 4.0, "all methods": {"on_each_member's_sign": {"agree": 4, "disagree": 0}, "on_each_pair's_order": {"agree": 4, "disagree": 0, "too_close_to_tell": 2}}, "PBE0-D3(BJ) against ωB97M-V": {"on_each_member's_sign": {"agree": 4, "disagree": 0}, "on_each_pair's_order": {"agree": 4, "disagree": 0, "too_close_to_tell": 2}, "mean_difference": -1.97, "mean_absolute_difference_as_percent_of_the_mean_size": 1.8, "mean_absolute_difference_in_changes_between_members_as_percent_of_their_mean_size": 16.5}, "r²SCAN-D4 against ωB97M-V": {"on_each_member's_sign": {"agree": 4, "disagree": 0}, "on_each_pair's_order": {"agree": 4, "disagree": 0, "too_close_to_tell": 2}, "mean_difference": -4.05, "mean_absolute_difference_as_percent_of_the_mean_size": 3.7, "mean_absolute_difference_in_changes_between_members_as_percent_of_their_mean_size": 17.9}, "ωB97M(2) against ωB97M-V": {"on_each_member's_sign": {"agree": 4, "disagree": 0}, "on_each_pair's_order": {"agree": 4, "disagree": 0, "too_close_to_tell": 2}, "mean_difference": 2.13, "mean_absolute_difference_as_percent_of_the_mean_size": 1.9, "mean_absolute_difference_in_changes_between_members_as_percent_of_their_mean_size": 11.9}, "CCSD(T) against ωB97M-V": {"on_each_member's_sign": {"agree": 4, "disagree": 0}, "on_each_pair's_order": {"agree": 4, "disagree": 0, "too_close_to_tell": 2}, "mean_difference": -0.225, "mean_absolute_difference_as_percent_of_the_mean_size": 1.0, "mean_absolute_difference_in_changes_between_members_as_percent_of_their_mean_size": 22.7}}}, {"quantity": "the length of the bond that breaks, in Å", "methods_and_checks": ["Relaxed in PBE0-D3(BJ), in the DFT code. On 33 measured gas-phase bond lengths, PBE0-D3(BJ) is off by a mean of 0.009 Å (0.5%), and passes the marks that were set beforehand."], "members": [{"member": "NbCl5(NH3)", "PBE0-D3(BJ)": 2.339}, {"member": "TaCl5(NH3)", "PBE0-D3(BJ)": 2.319}, {"member": "MoCl5(NH3)", "PBE0-D3(BJ)": 2.288}, {"member": "WCl5(NH3)", "PBE0-D3(BJ)": 2.258}]}]}